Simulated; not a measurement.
{"formula": "CuNpO2(TeO3)2", "space_group": "P-1", "property": "effective masses", "method": {"name": "r²SCAN+rVV10 without spin–orbit coupling or phonons, as the bare bands' conductivity masses, averaged over each edge's carriers at 300 K", "program": "The DFT code and BoltzTraP2 26.3.1"}, "notes": ["A carrier's mass is the harmonic mean over directions.", "The distance to the next band is the least at one k-point, among the states within 0.1 eV of the edge.", "The moments are held in their order, which a real crystal may have lost at 300 K. Another order, even of nearly the same energy, can halve or double a heavy mass.", "Values are capped at 50 mₑ. A heavier mass is only rough, and the interpolation's noise can make it far too light.", "In reality an actinide's 5f bands are much changed by spin–orbit coupling and by correlation, which are left out, so the figures for any edge that is made of them are only a rough guide.", "The remaining notes are on the crystal's structure and ground state.", "r²SCAN binds monovalent Cu in oxides too weakly against divalent Cu and the metal, by about 0.1 eV for each Cu atom in our test against measurement. So it makes Cu₂O unstable against CuO and Cu, though the real one is stable.", "A partly filled 5f shell has several states in r²SCAN, and a calculation can end in one that is up to 0.1 eV per atom above the lowest, with another gap and another ranking of the magnetic orders.", "The ground state's moments on neptunium are the spins alone, without the orbital moments that spin–orbit coupling brings. The real moments on neptunium, and their order, may be quite different, or they may vanish.", "r²SCAN puts the filled 5f levels of neptunium too high and the empty ones too low, so the real gap may be much wider than r²SCAN's, as it was by 1.5 to 2 eV in our tests of three dioxides.", "r²SCAN+rVV10 can choose the wrong magnetic order, or give one to a crystal that really has none."], "caution": "Some of these results are doubtful; see the notes after them.", "values": {"electron_mass_mₑ": 4.7, "electron_masses_by_direction_mₑ": {"along c": 1.8, "at 18° from [1−10]": 14, "at 24° from [110]": "over 50"}, "electron_mass_within_layers_mₑ": 3.2, "electron_density_of_states_mass_mₑ": 8.4, "effective_density_of_conduction_states_at_300_K_per_cm3": 6.1e+20, "distance_to_the_next_conduction_band_of_its_spin_eV": 0.22, "hole_mass_mₑ": 3.2, "hole_masses_by_direction_mₑ": {"at 28° from [1−11]": 2.1, "at 12° from [111]": 3.4, "at 8° from [10−1]": 5.5}, "hole_mass_within_layers_mₑ": 3.0, "hole_density_of_states_mass_mₑ": 2.6, "effective_density_of_valence_states_at_300_K_per_cm3": 1e+20, "distance_to_the_next_valence_band_of_its_spin_eV": 0.07}, "structure": {"cell": {"a": 4.934, "b": 5.269, "c": 7.072, "alpha": 78.63, "beta": 82.19, "gamma": 83.22}, "sites": [["Cu", "1a", 0, 0, 0], ["Np", "1b", 0, 0, 0.5], ["Te", "2i", 0.4834, 0.5362, 0.2405], ["O", "2i", 0.1309, 0.062, 0.7242], ["O", "2i", 0.2063, 0.3076, 0.3045], ["O", "2i", 0.3153, 0.7532, 0.036], ["O", "2i", 0.3476, 0.7275, 0.4442]], "relaxed_in": "r²SCAN+rVV10", "starting_structure": "a calculated one from the Alexandria database"}, "ground_state": {"method": "r²SCAN+rVV10", "program": "dft", "energy_above_hull_meV_per_atom": 45, "magnetic_order": "antiferromagnetic"}, "notes_on_the_results": {"notes": ["Electrons: 1.78 mₑ along c, 13.5 at 18° from [1−10] and 130 at 24° from [110], with a harmonic mean of 4.65. Within the layers the mass runs from 1.78 mₑ along c to 17.0 at 6° from the normal to the ac plane, with a harmonic mean of 3.22. Their density-of-states mass, with all bands and valleys, is 8.38 mₑ. At the edge's own wavevector, the next band of its spin lies 0.40 eV higher. Among the states within 0.1 eV of the edge, that vertical distance falls to about 0.22 eV.", "The gap of these bands, 1.38 eV, is well under HSE06's, 2.84, so their edges may be other states than the real ones, or have other shapes.", "The magnetic cell is twice as large as the crystal's primitive cell. That folds the bands, so the next band can be the same one, brought from another wavevector."], "on_the_method": {"known_error": "We have no test on magnets or on bands as narrow as its electrons' and holes', whose masses depend strongly on the functional, and whose real carriers often hop as small polarons."}}, "run_times": {"this_property": ["r²SCAN+rVV10 single point with band energies, 5 runs (24 atoms, 120 k-points, spin-polarised): from 1.9 min (bands at 43 k-points) to 5.3 min (bands at 300 k-points) on 16 vCPUs (Intel Xeon), summing to 18 min.", "BoltzTraP2, band interpolation and Boltzmann transport (24 atoms, 14 bands, 389 irreducible k-points): 9 s on 4 vCPUs (AMD EPYC).", "Together these used 4.7 vCPU-hours."]}}